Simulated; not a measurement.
{"formula": "Co2NiSi2", "space_group": "P4/mbm", "property": "orbital make-up of the electronic states", "method": {"name": "r²SCAN, with Löwdin's projections of the states", "program": "our DFT code", "known_error": "In our tests on 61 crystals, our DFT code and VASP agreed within 0.05 eV on a centre and 1 point on a share nine times in ten, but another choice of orbitals often changes a share by 10 to 60% of itself, and typically moves a centre by 0.1 eV, or by 0.3 for an early metal's d and 0.7 for a metal's p."}, "notes": ["Our DFT code projects the states on free atoms' orbitals, made orthogonal by Löwdin's method, and our own script averages over energy, so counts and shares are approximate.", "A shell's centre is the mean energy of the middle 80% of its filled states, over all its element's atoms, and its marks are the means around their 10% and 90% points. Its count includes its share of the bonds, so a formally empty shell has one too.", "Energies are from the Fermi level, and states are counted down to −12 eV, or −17 for Si 3p. A shell may have gaps between its marks, so its centre is a mean and needn't be a level. Weight in a distant band can pull a mark far out, and the centre too.", "Densities of states are of both spins, and are converged to about 5%, except beside narrow peaks and in dips. Those at the Fermi level are averaged over about 0.1 eV, so beside a steep edge they take in its tail.", "The rest of the states lies in shells that aren't named, such as most elements' outer s, or in no orbital, as between the atoms. Most metals' empty p shells aren't projected on, so their neighbours' counts and shares take in part of that weight.", "The remaining notes are on the crystal's structure and ground state.", "r²SCAN puts the magnetic metals Cr, Fe and Co too low in energy beside many of their compounds, so one that has been made can seem unstable, most of all where that element is among its competing phases."], "caution": "The crystal's structure or ground state is in some doubt; see the notes after the results.", "values": {"filled_shells": {"Co 3d": {"electrons_per_atom": 8.1, "centre_eV": -2.21, "lower_mark_eV": -4.8, "upper_mark_eV": -0.7}, "Ni 3d": {"electrons_per_atom": 8.9, "centre_eV": -1.69, "lower_mark_eV": -3.5, "upper_mark_eV": -0.5}, "Si 3p": {"electrons_per_atom": 2.9, "centre_eV": -5.15, "lower_mark_eV": -9.2, "upper_mark_eV": -2.0}}, "states_at_the_fermi_level_per_eV_per_atom": 0.54, "mean_states_per_eV_per_atom_in_ranges_from_the_fermi_level": {"−1.5 to 0 eV": 1.46, "−0.3 to 0 eV": 0.69, "0 to 0.3 eV": 0.45, "0 to 1.5 eV": 0.31}, "shares_at_the_fermi_level_percent": {"Co 3d": 51, "Ni 3d": 29, "Si 3p": 12, "the rest": 8}, "states_at_the_fermi_level_per_eV_per_atom_of_its_element": {"Co 3d": 0.68, "Ni 3d": 0.79, "Si 3p": 0.16}}, "structure": {"cell": {"a": 6.46, "c": 2.583}, "sites": [["Co", "4g", 0.1445, 0.6445, 0], ["Ni", "2b", 0, 0, 0.5], ["Si", "4h", 0.3479, 0.8479, 0.5]], "relaxed_in": "r²SCAN", "starting_structure": "a calculated one from the Alexandria database"}, "ground_state": {"method": "r²SCAN", "program": "our DFT code", "energy_above_hull_meV_per_atom": 108, "magnetic_order": "antiferromagnetic", "kind_of_order_is_decided_in_this_method": false}, "notes_on_the_results": {"notes": ["Within 1.5 eV of the Fermi level the density of states, per eV and atom and averaged over about 0.1 eV, is highest (2.53) at −1.10 eV. It stays above half of that from −1.78 to −0.63 eV, which reaches beyond those 1.5 eV. Within 1.5 eV of the Fermi level it is lowest (0.16) at +1.35 eV.", "The remaining notes are on the crystal's structure and ground state.", "The magnetic order is undecided, since the lowest states are too close to rank with confidence. DFT often gives a metal weak moments that the real one lacks, so this one's may not be real."]}, "run_times": {"this_property": ["Our DFT code, r²SCAN single point with density of states (20 atoms, 224 k-points, 1,600-point k-mesh for the density of states, spin-polarised): 41 s on 16 vCPUs (AMD EPYC)."]}}